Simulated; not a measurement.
{"material": "amorphous SiO₂/largely crystalline HfO₂ with an oxide layer of 50% Ge and 50% Mo", "family": "dipole layers between amorphous silica and largely crystalline hafnia", "design": {"dopant": "Mo", "codopant": "Ge", "share": 50}, "added_cations_1e14_per_cm2": {"Ge": 3.63, "Mo": 3.63}, "method": "Learned potentials made this structure. NEP89 quenched the two films, and PET-MAD relaxed them, and then, with every mass set to 25 u, melted the middle of the stack at 5000 K, held it at 3200 K for 4.5 ps, cooled it to 1400 K in 9 ps and then to 100 K, and relaxed it. r²SCAN at 500 eV (PAW, Γ point, dipole correction) then relaxed it for up to 12 steps, towards 0.12 eV/Å. Atoms tagged 0 stayed where the potentials put them, and those tagged 2 moved as one body. The undoped stacks' and crystalline oxides' values were calculated beforehand in the DFT code, with the same PAW files. A threshold shift is the vacuum step of a blank, which is the same stack with a layer of HfO₂, less this stack's.", "check_against_measurements": "This method missed its check: for six elements, differences between mean shifts were 0.32 V off, where 0.25 was allowed and predicting no change gives 0.44. That supports a large change's direction, and not its size. The other quantities are unchecked. No measured shift was compared for Ge. No measured shift was compared for Mo.", "limits": "There is no silicon channel, gate metal or fixed charge, and the layer was put at the interface by hand. The potentials have no explicit long-range electrostatics. PET-MAD's energies favour large dipoles more than r²SCAN's do, so it probably exaggerates differences between layers. The slab's free faces can set its gap. The melt's height is fixed by an assumed volume for each oxide, which the added thickness mostly repeats.", "note": "This is one small glass. Its step scatters from glass to glass by 0.6 to 1.2 V, depending on the layer, so only the mean of many is a prediction. A state's shares are as the DFT code divides it among the atoms, and another division would give other shares.", "zero_of_the_shifts": "The blank only adds HfO₂ to HfO₂, which should shift nothing, yet its vacuum step lies 0.26 ± 0.05 V from that of the stack with no layer, for an unknown cause. So the zero of these shifts is unsure by about that much, and those from the blank were mostly more negative than the measured ones.", "threshold_shift_of_all_cells_V": {"mean": -0.362, "standard_error": 0.067, "cells": 127, "mean_from_the_stack_with_no_layer": -0.097}, "r2SCAN": {"vacuum_step_hafnia_less_silica_eV": -1.882, "slab_gap_eV": 2.736, "highest_filled_state_shares": {"O": 0.96, "Si": 0.0, "Hf": 0.02, "Ge": 0.01, "Mo": 0.02}, "lowest_empty_state_shares": {"O": 0.38, "Si": 0.0, "Hf": 0.02, "Ge": 0.02, "Mo": 0.57}, "threshold_shift_V": 0.091, "largest_force_left_eV_per_angstrom": 0.095, "dopants": {"Ge": {"effective_coordination_number": 4.2, "oxygen_bond_angstrom": 1.79, "share_of_its_oxygens_on_Si": 0.29, "share_of_its_oxygens_on_Hf": 0.36}, "Mo": {"effective_coordination_number": 3.67, "oxygen_bond_angstrom": 1.784, "share_of_its_oxygens_on_Si": 0.12, "share_of_its_oxygens_on_Hf": 0.35}}, "Si_O_Si_bridges": 45, "oxygens_on_one_Si": 6, "O_O_bonds": 0}, "structure_from_the_learned_potentials": {"cell_angstrom": [10.5, 10.5, 30.0], "elements": "O O Si O Si O Si O O O O Si O Si O O Si O O O O O O Si O O O O Si O O O Si Si Si O O Si O O Si O Si O O Si Si O O Si O Si Si O Si Si O O O O O O O O O O O Si O O Si Si Hf O O Hf O Hf Hf O O O O O O Hf O Hf O O O O O Hf Hf O Hf Hf O O Hf Hf O O Hf Hf Hf O O Hf O Hf O O O O O O Hf Hf O O O Hf O Hf O O O O O O O O O O O O Hf O O O Hf Hf O O O O O Ge O O O O O O Mo Ge O O Ge O O O Ge O Mo Mo O Mo O O", "tags": "1110001100010010101011111100111101111010010011000101000010111001101101012222221122122222112122221221112112112121112222121212112111211111211211211111111111111111111111111111", "positions_angstrom": [[6.453, 2.277, 10.247], [3.298, 5.951, 9.836], [0.583, 6.301, 10.957], [10.055, 2.446, 9.027], [4.059, 4.326, 6.077], [10.076, 6.903, 7.869], [3.412, 6.518, 11.37], [7.678, 1.032, 12.628], [9.13, 8.247, 5.99], [6.52, 6.773, 7.832], [8.006, 0.011, 5.922], [4.572, 9.072, 10.555], [5.602, 4.932, 6.011], [1.937, 6.441, 5.769], [1.072, 7.398, 9.828], [5.473, 0.71, 6.66], [6.324, 5.54, 12.059], [7.048, 4.171, 8.064], [7.152, 6.924, 12.158], [9.766, 10.467, 7.775], [8.856, 0.484, 10.261], [5.558, 7.991, 9.902], [3.618, 9.659, 9.389], [2.961, 0.636, 9.414], [4.777, 3.933, 9.589], [9.793, 6.91, 11.699], [3.003, 5.303, 5.231], [2.064, 6.485, 7.395], [8.839, 0.166, 11.846], [6.657, 4.71, 13.415], [2.046, 3.577, 9.369], [1.904, 6.167, 11.93], [3.913, 1.186, 6.504], [8.387, 7.66, 11.425], [6.369, 3.791, 9.568], [5.43, 10.349, 11.137], [4.269, 4.431, 14.528], [9.46, 9.825, 6.285], [6.907, 4.825, 10.704], [7.665, 1.368, 8.117], [1.809, 9.397, 6.027], [8.108, 7.765, 9.812], [6.841, 5.403, 7.009], [6.835, 9.361, 8.036], [8.461, 9.126, 12.071], [0.563, 3.366, 10.002], [6.793, 7.977, 8.891], [0.389, 10.054, 5.502], [3.007, 0.001, 5.794], [5.248, 1.501, 11.036], [3.948, 2.685, 5.785], [3.36, 4.5, 9.123], [1.074, 7.456, 8.23], [0.328, 6.162, 5.464], [9.141, 1.09, 8.792], [9.542, 6.713, 6.342], [2.419, 0.895, 12.821], [3.537, 4.511, 7.558], [3.832, 1.638, 10.305], [4.903, 2.189, 12.484], [0.068, 4.887, 10.3], [3.166, 1.264, 7.949], [1.465, 8.93, 7.59], [0.773, 2.645, 11.446], [3.664, 8.135, 11.526], [2.218, 7.992, 5.265], [10.367, 0.406, 12.367], [6.712, 0.96, 13.949], [8.254, 5.712, 6.229], [1.556, 0.52, 10.24], [6.946, 0.243, 7.166], [1.197, 1.104, 11.754], [9.916, 8.803, 24.331], [2.912, 2.306, 22.762], [8.161, 4.71, 24.758], [8.165, 0.895, 23.243], [9.911, 2.308, 22.76], [4.663, 0.895, 23.246], [4.624, 5.215, 19.333], [8.293, 1.166, 21.159], [2.913, 7.553, 22.746], [1.164, 9.947, 24.763], [8.134, 8.911, 21.041], [8.167, 9.952, 24.764], [9.915, 5.026, 22.943], [6.415, 8.804, 24.335], [6.413, 10.28, 22.954], [1.166, 6.141, 23.226], [6.265, 5.77, 15.948], [8.243, 3.71, 20.787], [4.661, 9.951, 24.769], [6.345, 4.134, 19.162], [9.919, 7.554, 22.743], [2.915, 3.559, 24.344], [6.414, 3.562, 24.339], [8.162, 2.266, 24.715], [2.962, 2.567, 20.489], [9.913, 3.56, 24.342], [9.916, 10.28, 22.948], [4.253, 6.041, 17.4], [4.852, 10.457, 19.297], [8.132, 5.15, 19.204], [4.666, 2.264, 24.719], [4.734, 6.438, 21.003], [6.433, 7.821, 20.612], [1.164, 0.894, 23.242], [9.92, 2.544, 20.626], [1.202, 6.438, 21.16], [1.164, 7.505, 24.702], [9.832, 7.709, 20.677], [1.165, 4.704, 24.76], [1.317, 5.378, 19.439], [2.938, 9.804, 19.58], [6.393, 6.635, 18.812], [6.414, 5.027, 22.938], [8.167, 7.511, 24.697], [6.41, 2.306, 22.759], [2.916, 5.024, 22.946], [2.974, 8.102, 20.781], [8.165, 6.144, 23.224], [2.81, 6.811, 19.27], [4.666, 4.708, 24.76], [8.021, 6.378, 20.964], [2.914, 8.802, 24.334], [2.926, 4.126, 19.055], [8.16, 10.374, 19.587], [1.16, 2.261, 24.716], [1.04, 8.913, 20.897], [7.568, 0.054, 14.985], [6.527, 1.283, 19.341], [6.416, 7.557, 22.745], [4.552, 1.194, 20.997], [1.078, 3.711, 20.65], [1.618, 8.91, 17.658], [9.954, 6.183, 19.357], [4.365, 8.432, 17.613], [4.668, 7.51, 24.697], [5.259, 0.131, 13.919], [6.396, 2.708, 20.688], [2.914, 10.278, 22.95], [3.614, 1.586, 18.446], [4.589, 3.72, 20.889], [4.665, 6.143, 23.225], [0.976, 10.163, 19.34], [9.925, 1.12, 19.105], [10.223, 5.068, 15.043], [3.409, 1.666, 15.328], [8.081, 3.04, 16.435], [6.541, 9.259, 19.069], [3.91, 1.261, 13.672], [9.552, 3.528, 18.647], [4.707, 5.786, 12.031], [1.275, 6.078, 17.367], [5.388, 0.358, 17.06], [8.574, 5.676, 17.278], [8.214, 0.341, 17.473], [2.722, 7.58, 17.174], [6.906, 10.063, 16.503], [9.884, 7.697, 15.712], [9.761, 9.069, 19.132], [5.723, 7.104, 17.147], [6.355, 2.39, 14.632], [6.793, 8.329, 16.432], [1.266, 1.172, 20.888], [4.368, 1.854, 16.819], [4.812, 9.006, 20.886], [10.079, 6.139, 16.341], [9.186, 2.124, 17.335], [5.208, 3.351, 16.766], [5.831, 4.229, 15.058], [0.052, 1.898, 16.383], [2.737, 7.56, 15.497]]}, "structure_after_r2SCAN": {"cell_angstrom": [10.5, 10.5, 30.0], "elements": "O O Si O Si O Si O O O O Si O Si O O Si O O O O O O Si O O O O Si O O O Si Si Si O O Si O O Si O Si O O Si Si O O Si O Si Si O Si Si O O O O O O O O O O O Si O O Si Si Hf O O Hf O Hf Hf O O O O O O Hf O Hf O O O O O Hf Hf O Hf Hf O O Hf Hf O O Hf Hf Hf O O Hf O Hf O O O O O O Hf Hf O O O Hf O Hf O O O O O O O O O O O O Hf O O O Hf Hf O O O O O Ge O O O O O O Mo Ge O O Ge O O O Ge O Mo Mo O Mo O O", "tags": "1110001100010010101011111100111101111010010011000101000010111001101101012222221122122222112122221221112112112121112222121212112111211111211211211111111111111111111111111111", "positions_angstrom": [[6.498, 2.284, 10.252], [3.328, 5.924, 9.843], [0.609, 6.271, 10.954], [10.055, 2.446, 9.027], [4.059, 4.326, 6.077], [10.076, 6.903, 7.869], [3.433, 6.5, 11.373], [7.778, 1.005, 12.515], [9.13, 8.247, 5.99], [6.52, 6.773, 7.832], [8.006, 0.011, 5.922], [4.594, 9.049, 10.545], [5.602, 4.932, 6.011], [1.937, 6.441, 5.769], [1.089, 7.374, 9.828], [5.473, 0.71, 6.66], [6.34, 5.519, 12.011], [7.048, 4.171, 8.064], [7.178, 6.889, 12.178], [9.766, 10.467, 7.775], [8.927, 0.419, 10.23], [5.566, 7.955, 9.907], [3.666, 9.643, 9.363], [3.007, 0.618, 9.407], [4.78, 3.881, 9.576], [9.804, 6.854, 11.687], [3.003, 5.303, 5.231], [2.064, 6.485, 7.395], [8.941, 0.1, 11.803], [6.725, 4.548, 13.26], [2.07, 3.538, 9.368], [1.928, 6.15, 11.932], [3.913, 1.186, 6.504], [8.408, 7.618, 11.415], [6.372, 3.781, 9.546], [5.475, 10.32, 11.111], [4.481, 4.328, 14.636], [9.46, 9.825, 6.285], [6.898, 4.866, 10.629], [7.665, 1.368, 8.117], [1.809, 9.397, 6.027], [8.109, 7.752, 9.812], [6.841, 5.403, 7.009], [6.835, 9.361, 8.036], [8.522, 9.079, 12.062], [0.592, 3.329, 10.009], [6.793, 7.977, 8.891], [0.389, 10.054, 5.502], [3.007, 0.001, 5.794], [5.308, 1.473, 11.023], [3.948, 2.685, 5.785], [3.371, 4.474, 9.123], [1.074, 7.456, 8.23], [0.328, 6.162, 5.464], [9.141, 1.09, 8.792], [9.542, 6.713, 6.342], [2.511, 0.839, 12.844], [3.537, 4.511, 7.558], [3.887, 1.607, 10.303], [4.973, 2.126, 12.491], [0.111, 4.852, 10.306], [3.166, 1.264, 7.949], [1.465, 8.93, 7.59], [0.829, 2.598, 11.45], [3.678, 8.121, 11.52], [2.218, 7.992, 5.265], [10.455, 0.335, 12.354], [6.888, 0.804, 13.856], [8.254, 5.712, 6.229], [1.62, 0.488, 10.252], [6.946, 0.243, 7.166], [1.28, 1.064, 11.767], [10.586, 8.405, 24.112], [3.582, 1.907, 22.543], [8.831, 4.311, 24.539], [8.834, 0.497, 23.024], [10.58, 1.91, 22.54], [5.333, 0.497, 23.027], [5.289, 4.81, 19.084], [8.97, 0.766, 20.939], [3.582, 7.155, 22.527], [1.834, 9.549, 24.544], [8.79, 8.521, 20.816], [8.837, 9.554, 24.545], [10.584, 4.628, 22.724], [7.084, 8.406, 24.116], [7.082, 9.882, 22.735], [1.835, 5.743, 23.007], [6.83, 5.501, 15.786], [8.934, 3.324, 20.569], [5.33, 9.553, 24.55], [7.034, 3.768, 18.973], [10.589, 7.156, 22.524], [3.584, 3.161, 24.125], [7.083, 3.164, 24.12], [8.832, 1.868, 24.496], [3.608, 2.194, 20.289], [10.582, 3.162, 24.122], [10.585, 9.882, 22.728], [4.822, 5.714, 17.197], [5.484, 10.088, 19.14], [8.811, 4.75, 18.964], [5.335, 1.866, 24.5], [5.4, 6.036, 20.774], [7.086, 7.428, 20.394], [1.834, 0.496, 23.022], [10.587, 2.132, 20.404], [1.84, 6.032, 20.947], [1.834, 7.107, 24.483], [10.488, 7.315, 20.452], [1.834, 4.305, 24.54], [1.968, 4.988, 19.221], [3.593, 9.407, 19.388], [7.016, 6.276, 18.575], [7.084, 4.629, 22.719], [8.836, 7.113, 24.478], [7.079, 1.908, 22.54], [3.586, 4.626, 22.726], [3.628, 7.704, 20.566], [8.834, 5.746, 23.005], [3.436, 6.426, 19.068], [5.335, 4.31, 24.541], [8.689, 5.988, 20.731], [3.583, 8.404, 24.115], [3.573, 3.757, 18.862], [8.818, 9.976, 19.363], [1.829, 1.862, 24.497], [1.694, 8.515, 20.676], [7.841, -0.127, 14.77], [7.189, 0.913, 19.147], [7.086, 7.159, 22.526], [5.222, 0.807, 20.823], [1.724, 3.32, 20.434], [2.265, 8.505, 17.467], [10.616, 5.819, 19.094], [4.975, 8.085, 17.395], [5.337, 7.112, 24.478], [5.434, -0.0, 13.833], [7.078, 2.337, 20.481], [3.584, 9.88, 22.731], [4.164, 1.23, 18.364], [5.257, 3.328, 20.65], [5.334, 5.745, 23.005], [1.637, 9.76, 19.122], [10.583, 0.716, 18.868], [10.867, 4.733, 14.78], [3.745, 1.462, 15.362], [8.721, 2.581, 16.172], [7.172, 8.893, 18.865], [4.056, 1.118, 13.649], [10.207, 3.124, 18.406], [4.727, 5.771, 12.05], [1.936, 5.667, 17.122], [5.921, 0.087, 16.927], [9.203, 5.244, 17.026], [8.823, -0.045, 17.234], [3.332, 7.164, 16.93], [7.426, 9.779, 16.328], [10.53, 7.317, 15.55], [10.416, 8.672, 18.912], [6.31, 6.833, 16.963], [6.597, 2.231, 14.57], [7.388, 8.049, 16.23], [1.912, 0.777, 20.689], [4.867, 1.584, 16.736], [5.469, 8.611, 20.693], [10.718, 5.741, 16.123], [9.843, 1.721, 17.091], [5.646, 3.121, 16.749], [6.091, 4.047, 14.953], [0.713, 1.514, 16.141], [3.356, 7.246, 15.256]]}, "run_times": ["melt and quench of 2 cells with the learned potential PET-MAD, 64 runs (172 atoms): 2,213 to 8,244 s each on 4 vCPUs (AMD EPYC, Intel Xeon).", "r²SCAN relaxation, 128 runs (172 atoms): 115 to 1,035 s each on 16 vCPUs (AMD EPYC, Intel Xeon).", "HSE06 single point, 4 runs (172 atoms): 483 to 725 s each on 16 vCPUs (AMD EPYC, Intel Xeon)."]}